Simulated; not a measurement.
{"formula": "Rb3K2InI6", "space_group": "C2/m", "property": "orbital make-up of the electronic states", "method": {"name": "r²SCAN+rVV10, with Löwdin's projections of the states", "program": "our DFT code", "known_error": "In our tests on 61 crystals, our DFT code and VASP agreed within 0.05 eV on a centre and 1 point on a share nine times in ten, but another choice of orbitals often changes a share by 10 to 60% of itself, and typically moves a centre by 0.1 eV, or by 0.3 for an early metal's d and 0.7 for a metal's p."}, "notes": ["Our DFT code projects the states on free atoms' orbitals, made orthogonal by Löwdin's method, and our own script averages over energy, so counts and shares are approximate.", "A shell's centre is the mean energy of the middle 80% of its filled states, over all its element's atoms, and its marks are the means around their 10% and 90% points. Its count includes its share of the bonds, so a formally empty shell has one too.", "Energies are from the valence-band top, and states are counted down to −17 eV. A shell may have gaps between its marks, so its centre is a mean and needn't be a level. Weight in a distant band can pull a mark far out, and the centre too.", "The shares of the highest filled and the lowest empty state are means over any states that are degenerate with them. Those within 0.3 eV can differ, since a flatter band nearby can outweigh that state.", "The rest of the states lies in shells that aren't named, such as most elements' outer s, or in no orbital, as between the atoms. Most metals' empty p shells aren't projected on, so their neighbours' counts and shares take in part of that weight.", "These states are calculated without spin–orbit coupling, which would split I 5p, In 5p and Rb 4p.", "The remaining notes are on the crystal's structure and ground state.", "The gap of a halide in r²SCAN+rVV10 is typically 25 to 35% too narrow, by our tests."], "values": {"filled_shells": {"Rb 4p": {"electrons_per_atom": 6.0, "centre_eV": -10.37, "lower_mark_eV": -10.5, "upper_mark_eV": -10.3}, "K 3p": {"electrons_per_atom": 6.0, "centre_eV": -13.21, "lower_mark_eV": -13.3, "upper_mark_eV": -13.2}, "In 5s": {"electrons_per_atom": 2.0, "centre_eV": -2.42, "lower_mark_eV": -3.8, "upper_mark_eV": 0.0}, "In 5p": {"electrons_per_atom": 1.0, "centre_eV": null, "lower_mark_eV": null, "upper_mark_eV": -1.6}, "I 5p": {"electrons_per_atom": 5.7, "centre_eV": -1.52, "lower_mark_eV": -2.1, "upper_mark_eV": -1.1}}, "shares_within_0.3_eV_of_the_valence_band_top_percent": {"I 5p": 59, "In 5s": 37, "the rest": 4}, "shares_within_0.3_eV_of_the_conduction_band_bottom_percent": {"In 5p": 69, "I 5p": 6, "the rest": 24}, "shares_of_the_highest_filled_state_percent": {"I 5p": 60, "In 5s": 37, "the rest": 3}, "shares_of_the_lowest_empty_state_percent": {"In 5p": 66, "I 5p": 4, "the rest": 30}}, "structure": {"cell": {"a": 22.001, "b": 5.043, "c": 10.109, "beta": 103.22}, "sites": [["Rb", "2a", 0, 0, 0], ["Rb", "4i", 0.3341, 0, 0.6653], ["K", "4i", 0.3334, 0, 0.1662], ["In", "2c", 0, 0, 0.5], ["I", "4i", 0.1637, 0, 0.591], ["I", "4i", 0.1693, 0, 0.0777], ["I", "4i", 0.4969, 0, 0.2576]], "relaxed_in": "r²SCAN+rVV10", "starting_structure": "a calculated one from the Alexandria database"}, "ground_state": {"method": "r²SCAN+rVV10", "program": "our DFT code", "energy_above_hull_meV_per_atom": 16, "magnetic_order": "none"}, "notes_on_the_results": {"notes": ["Part of In 5p lies far down, among the s bands, which pull its lower mark down to −11.7 eV, and can pull its centre too, which comes out at −3.06 eV, so neither is given as a value.", "The highest energy at which Rb 4p holds most of the states is −10.23 eV, and the next band begins 6.40 eV above that. The highest energy at which K 3p holds most of the states is −13.13 eV, and the next band begins 1.20 eV above that."]}, "run_times": {"this_property": ["Our DFT code, r²SCAN+rVV10 single point with density of states (12 atoms, 75 k-points, 864-point k-mesh for the density of states): 2.1 min on 16 vCPUs (Intel Xeon)."]}}